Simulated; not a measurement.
{"formula": "NbMo6", "space_group": "R-3m", "property": "relaxed structure and formation energy", "method": {"name": "r²SCAN", "program": "dft", "known_error": "On alloys and other crystals with few anions or none in our tests, it missed measured formation enthalpies by 0.05 eV per atom and volumes by 1.5% on average. Its competing phases and elements may have used any of our builds. Put on one zero, their energies agreed within 0.13 meV per atom in nine of ten, but about one magnetic run in fifty ended in another state."}, "notes": ["A learned potential took the relaxation's first steps, and DFT finished it. No distortion of lower symmetry was looked for, except any that an order of spins or orbitals brings, so the crystal may be unstable against one.", "The hull is built from a list of measured and predicted phases of these elements, in the same method. Most of those were relaxed by a learned potential and then loosely by DFT, which in a few left the potential's cell as it was.", "In our tests the cohesive energies of 22 transition metals missed by 0.4 eV per atom on average, and a compound carries its elements' errors in proportion.", "The states at the Fermi level are averaged over about 0.1 eV.", "A label such as Mo1 counts that element's sites, in the structure's order.", "The formation energy is relative to bcc Nb and bcc Mo.", "Our list of phases has no other structure of this formula, so none was compared."], "values": {"formation_energy_eV_per_atom": -0.052, "energy_above_hull_meV_per_atom": 1, "cohesive_energy_eV_per_atom": 5.8, "band_gap_eV": 0.0, "states_at_fermi_level_per_eV_per_atom": 0.51, "unenhanced_sommerfeld_coefficient_mJ_per_K2_per_mol_of_atoms": 1.19, "density_g_per_cm3": 9.96, "volume_Å3_per_atom": 15.93, "magnetic_order": "none", "dimensions_of_bonding": 3, "is_polar": false, "nearest_neighbours_Å": {"Mo–Mo": 2.7, "Nb–Mo": 2.75}, "neighbours": {"Nb": "14 Mo (6 at 2.75, 2 at 2.77 and 6 at 3.17 Å)", "Mo1": "13 Mo (7 at 2.70 to 2.75 and 6 at 3.16 to 3.17 Å) and 1 Nb at 2.77 Å", "Mo2": "11 Mo (5 at 2.70 to 2.77 and 6 at 3.17 to 3.20 Å) and 3 Nb at 2.75 Å", "Mo3": "11 Mo (8 at 2.74 to 2.77 and 3 at 3.16 Å) and 3 Nb at 3.17 Å"}, "lowest_mixture_of_other_formulas": [{"formula": "NbMo7", "space_group": "P4/mmm", "share_of_atoms": 0.857, "formation_energy_eV_per_atom": -0.048, "structure_is_from": "OQMD"}, {"formula": "NbMo3", "space_group": "Fm-3m", "share_of_atoms": 0.143, "formation_energy_eV_per_atom": -0.089, "structure_is_from": "OQMD"}], "energy_above_that_mixture_meV_per_atom": 1}, "structure": {"cell": {"a": 4.483, "c": 19.225}, "sites": [["Nb", "3a", 0, 0, 0], ["Mo", "6c", 0, 0, 0.1441], ["Mo", "6c", 0, 0, 0.2845], ["Mo", "6c", 0, 0, 0.4286]], "relaxed_in": "r²SCAN", "before_relaxation": {"source": "a calculated one from the Alexandria database", "space_group": "R-3m", "cell": {"a": 4.501, "c": 19.301}, "sites": [["Nb", "3a", 0, 0, 0], ["Mo", "6c", 0, 0, 0.144], ["Mo", "6c", 0, 0, 0.2846], ["Mo", "6c", 0, 0, 0.4287]]}}, "notes_on_the_results": {"notes": ["The relaxed crystal is itself among the listed phases, one from Alexandria.", "No lower state came from starting with parallel spins."]}, "run_times": {"relaxation_and_ground_state": ["The learned potential PET-MAD, first guess at the structure, which DFT may not use (7 atoms): 12 s on 4 vCPUs (Intel Xeon).", "r²SCAN single point, 5 runs (7 atoms): from 6 s (108 k-points, spin-polarised) to 11 s (864 k-points) on 4 vCPUs (AMD EPYC), summing to 44 s.", "r²SCAN relaxation (7 atoms, 338 k-points, 5 steps): 14 s on 4 vCPUs (AMD EPYC).", "r²SCAN relaxation (7 atoms, 864 k-points, 5 steps): 8 s on 16 vCPUs (AMD EPYC).", "r²SCAN single point with band energies (7 atoms, 392 k-points, bands at 213 k-points): 19 s on 4 vCPUs (AMD EPYC).", "Together these used 8.1 vCPU-minutes."]}}